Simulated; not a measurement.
{"formula": "ZnIn2Se4", "space_group": "P3m1", "property": "refractive index and optical absorption", "method": {"name": "r²SCAN+rVV10 by independent particles, moved to HSE06's gap, without excitons, local fields, phonons or spin–orbit coupling", "program": "dft", "known_error": "In our tests on 54 crystals with direct gaps over 1.2 eV, it missed the refractive index measured below the gap by 3% on average, while Abbe numbers were about a quarter too high, and absorption near the edge was often only half the measured."}, "caution": "Some of these results are doubtful; see the notes after them.", "structure": {"cell": {"a": 4.036, "c": 12.936}, "sites": [["Zn", "1a", 0, 0, 0], ["In", "1b", "1/3", "2/3", 0.3705], ["In", "1c", "2/3", "1/3", 0.6919], ["Se", "1a", 0, 0, 0.2797], ["Se", "1a", 0, 0, 0.7966], ["Se", "1b", "1/3", "2/3", 0.0487], ["Se", "1b", "1/3", "2/3", 0.5685]], "relaxed_in": "r²SCAN+rVV10", "starting_structure": "a calculated one from the Alexandria database"}, "values": {"refractive_index_at_long_wavelengths": 2.9, "electronic_permittivity": 8.42, "refractive_index_at_589_nm": 3.47, "refractive_index_at_589_nm_by_polarisation": {"across c": 3.19, "along c": 4.01}, "birefringence_at_long_wavelengths": 0.227, "birefringence_at_589_nm": 0.816, "abbe_number": null, "onset_of_direct_absorption_at_1_per_μm_eV": 0.78, "onset_above_band_gap_eV": 0.07, "onset_of_direct_absorption_at_10_per_μm_eV": 2.1, "direct_absorption_at_589_nm_per_μm": 10, "efficiency_of_an_ideal_solar_cell_0.5_μm_thick_by_direct_absorption_percent": 20.0}, "measured": ["Measured on ZnIn2Se4 (I-4): electronic permittivity 6.84 (film, nanostructure, transmittance and reflectance)."], "ground_state": {"method": "r²SCAN+rVV10", "program": "dft", "energy_above_hull_meV_per_atom": 64, "magnetic_order": "none"}, "notes_on_the_results": {"notes": ["Every transition is moved up by 0.40 eV, which makes the least direct gap 0.71 eV, as in HSE06. That is also its band gap, to within 0.02 eV.", "The transition across r²SCAN+rVV10's least direct gap, at Γ, is allowed: its Kane energy 2|p|²/m is 1.70 eV, as a mean over polarisations (2.5 across c and 0.00 along c). That is summed over the 2 transitions within about 0.03 eV of the lowest.", "Some polarisation reaches 1 per μm at 0.74 eV, and at 1.30 eV all of them do, a spread of 0.57 eV. By axis, it is first reached at 0.74 eV across c and 1.30 eV along c.", "Up to 8 eV, the mean ε₂, smoothed by 0.1 eV, has peaks of 5.8 at 2.4 eV, 5.5 at 3.1 eV, 12 at 5.3 eV and 11 at 6.3 eV.", "Light of 589 nm lies above the direct gap, so the index there is the real part of a complex one, which we haven't tested and which can change fast with the wavelength. The mean index doesn't rise from 656 nm to 486, where it is 3.20 and 2.78, so it has no Abbe number.", "Sunlight (AM1.5G) offers 60.5 mA/cm² above the band gap of 0.70 eV, of which a film 500 nm thick on a mirror, with no reflection at its front, absorbs 51.4. With only the radiative loss of a perfect absorber with that gap, a film's efficiency would be 20.0%. That is as uncertain as the absorption near the edge.", "The shift exceeds the gap that it corrects, so the strength of the absorption near the edge is uncertain. Local fields would lower the index and the absorption most for light polarised perpendicular to its layers. In our tests on four layered semiconductors, that index less the one within the layers was 0.2 to 0.6 too high, so a large birefringence may be half the real one, and a small one many times too small or of the wrong sign.", "Spin–orbit coupling, which is left out, narrows the least direct gap by 0.12 eV, and may move the onsets by as much.", "The onsets share the error of HSE06's gap. In our tests on 27 semiconductors to which it gave under 1 eV, HSE06 missed the measured gap by 0.2 eV on average.", "The remaining notes are on the crystal's structure and ground state.", "The crystal lies 64 meV per atom above another structure of this formula, a measured one (COD 1537376) in space group I-4.", "In r²SCAN+rVV10, a gap as narrow as this crystal's is often half the real one, or less."]}, "run_times": {"this_property": ["HSE06 single point with band energies, 2 runs (7 atoms, 144 k-points): 33 s (bands at 3 k-points) and 34 s (bands at 2 k-points) on 16 vCPUs (AMD EPYC).", "r²SCAN+rVV10 single point with independent-particle optics (7 atoms, 225 k-points, 85 bands, k·p interpolation between the k-points): 56 s on 4 vCPUs (Intel Xeon).", "r²SCAN+rVV10 single point with independent-particle optics (7 atoms, 225 k-points, 1 k-point for the optics, 10 empty bands): 51 s on 4 vCPUs (Intel Xeon).", "Together these used 25 vCPU-minutes."]}}